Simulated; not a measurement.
{"formula": "In6Ga5Sn", "space_group": "C2/m", "property": "Bader charges", "method": {"name": "r²SCAN, with Bader's analysis of the density", "program": "our DFT code", "known_error": "In our tests on over 100 crystals, our DFT code's and VASP's mean charges of an element differed by 0.01 e in the median, and by about 0.3 e at most, in perchlorates, where our DFT code's match a calculation with all the electrons."}, "notes": ["A Bader charge is not an oxidation state: in a salt it's usually smaller, and in an alloy it also counts how the atoms share the space.", "Our own script averages the atoms' charges, and gives any maximum of the density on a bond between two like atoms of a non-metal or metalloid to those atoms.", "Electrons between the atoms, as in an electride, count as an atom's unless the density has a maximum there.", "The values leave out spin–orbit coupling.", "The remaining notes are on the crystal's structure and ground state.", "r²SCAN puts grey tin, the reference for Sn, about 0.1 eV per atom too far below white tin, the metal (against the real difference in Mehl et al., arXiv:2010.07168). So a metal's formation energy can be about 0.1 eV too high for each Sn atom, as our fit to measured intermetallics also finds, with a wide scatter. That changes its energy above the hull only where elemental Sn is a competing phase."], "values": {"mean_charges_e": {"In": 0.17, "Ga": -0.18, "Sn": -0.09}, "mean_basin_volumes_Å3": {"In": 24.3, "Ga": 21.4, "Sn": 29.0}}, "structure": {"cell": {"a": 6.486, "b": 10.788, "c": 8.28, "beta": 103.45}, "sites": [["In", "4i", 0.1943, 0, 0.7208], ["In", "8j", 0.2243, 0.1818, 0.2221], ["Ga", "2a", 0, 0, 0], ["Ga", "4g", 0, 0.3759, 0], ["Ga", "4h", 0, 0.2032, 0.5], ["Sn", "2d", 0, 0.5, 0.5]], "relaxed_in": "r²SCAN", "starting_structure": "a calculated one from the Alexandria database"}, "ground_state": {"method": "r²SCAN", "program": "our DFT code", "energy_above_hull_meV_per_atom": 86, "magnetic_order": "none"}, "run_times": {"this_property": ["Our DFT code, r²SCAN single point with Bader charges (12 atoms, 360 k-points): 20 s on 16 vCPUs (AMD EPYC)."]}}